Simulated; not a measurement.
{"property": "formation energy and charge levels of a defect in a 2D semiconductor or insulator", "host": "monolayer MoSe₂ (2H)", "formula": "MoSe2", "defect": "Te on a site of Se beside Te on a site of Se in the same plane of atoms", "symbol": "Te_Se–Te_Se", "series": ["Atoms on a site of Se, beside another of the same in the same plane of atoms, in monolayer MoSe₂, with what is put in changing", "Monolayers with Te on the site of an anion beside Te on the site of an anion in the same plane of atoms, with the host changing"], "method": "Plane-wave PAW DFT in our DFT code, on a free-standing monolayer that repeats only in its plane, with no symmetry and no vibrations. r²SCAN+rVV10 made 57 rough relaxations in a cell of 48 sites at one k-point, from different sites, remade bonds, random moves and net spins, and from the lowest neutral shapes among 120 relaxations in a learned potential. The search had no starts from the learned potential PET-MAD. In 3,051 other cases its starts gave a neutral form over 0.1 eV (4% of a typical gap) below the other first starts' in 1.0%, and such a form of another defect in 2.4%. That test covered only neutral states. r²SCAN+rVV10 relaxed the lowest few at each charge in the main cell of 108 sites at Γ, and HSE06, which has no dispersion here, relaxed the lowest few of those, and each charge's shape at the next. r²SCAN+rVV10 also tried HSE06's lowest. rev-vdW-DF2 relaxed only r²SCAN+rVV10's lowest, or failing that HSE06's. Each of these three functionals has its own lattice, which is held. Forces were brought under 0.025 eV/Å. The charges from −2 to +2 were tried. The screened hybrid is a single point on HSE06's structure. It is r²SCAN with a share of exact exchange that follows the sheet's calculated screening, from 6% at short range to 100% at long range. Spin–orbit coupling is only in the values that name it, which are single points with any moment along the normal. Each listed charge's lowest state in the main cell was tested by our DFT code's search for lower electronic states. A charged cell is corrected to a lone defect by our own form of the dielectric-slab correction (after Komsa and others, Phys. Rev. X 4, 031044), with r²SCAN+rVV10's static polarisabilities and the far atoms' potentials.", "lab_check_and_known_error": "This kind missed its lab check for levels, sites and ionisation energies, and passed it for the type of doping. The levels were measured by tunnelling in Mo and W dichalcogenides on substrates, while these sheets are free, and are themselves uncertain by 0.1 to 0.35 eV. With spin–orbit shifts added, HSE06's one-electron levels missed 21 measured depths by 0.30 eV on average (14% of the gap, against a mark of 10%), mostly by being shallower, and ordered 87% of clearly different pairs rightly. Its charge transition levels missed 12 by 0.29 eV (15%), the screened hybrid's by 0.27 (14%), and both ordered only 55% rightly. HSE06 had the measured type of doping in 24 of 26 cases, and the site, shape or spin in 10 of 14, some of them measured on thicker crystals, and two hosts' ionisation energies missed by 3% on average. Before doubtful measurements were set aside those were 25 of 29, 10 of 15 and, for three hosts, 6%. No formation energy was checked against a measurement. In r²SCAN+rVV10, and mostly in Mo and W dichalcogenides, a cell about twice as large moved formation energies and levels by 0.02 eV on average (under 1% of the mean energy or gap), though a shallow carrier's can move by 0.2. In that functional VASP repeated 49 formation energies to 0.02 eV on average (0.7% of their mean size), and 99 levels to under 0.01 eV (0.3% of the gap). In 59 cases from across this kind, a search with three times the starts found an HSE06 state that was over 0.1 eV lower (4% of a typical gap) at 10 of 195 charges, by up to 0.85 eV, though at none in a Mo or W dichalcogenide.", "definitions": "A defect counts as named while its guests stay near their sites and no other atom leaves its own by most of a bond. Other defects of the same atoms, such as swaps, weren't searched in full. Charge transition levels are thermodynamic, between the lowest shapes and spins found at each charge, and include the weakly screened energy of charging a sheet in vacuum. Of the band gaps, only the screened hybrid's and G₀W₀'s have that energy too, so a level just beyond another method's edge (a negative depth) can be inside a free sheet's gap. The screened hybrid's depths can be a few tenths of an eV too large, as its gap is mostly wider than G₀W₀'s and lacks spin–orbit coupling. A substrate or a dielectric would narrow the gap, and make donors and acceptors shallower. A carrier spreads over the cell if its mean weight on the outer half of the atoms is over 60% of that on all. A charge that is only such a carrier isn't counted, and a method that doesn't hold a charge has no value for its levels. A defect that is positive at mid-gap acts as a donor, and one that is negative as an acceptor, while a neutral one may still be a deep trap. There two charges are given where a level lies within 0.1 eV, and a neutral defect's spread carrier counts as given up. The screening length is 2π times the in-plane polarisability. One-electron levels are Kohn–Sham eigenvalues above that method's valence band, aligned by the far atoms with no charge correction. They're among the ten bands on either side of the last filled one, less those that spread over the cell. Without spin or spin–orbit coupling each holds two electrons. HSE06's solid reservoirs have r²SCAN+rVV10's cells, which are scaled to its own minimum unless they hold layers, chains or molecules. In a limit that is rich in one of the host's elements, the monolayer sets the other's, and no further compound is considered. A method in which the monolayer is unstable against its elements has no such limits. Heights count from the bent sheet, and nearest atoms are in Å from the defect's middle, with z along the normal. Moments are Hirshfeld's. A small v is a vacancy.", "notes": ["At the charge +2, r²SCAN+rVV10 didn't hold a further hole at the defect.", "At the charge +1, r²SCAN+rVV10 didn't hold a further hole at the defect.", "At the charge -2, r²SCAN+rVV10 didn't hold a further electron at the defect."], "host_values": {"lattice_constants_Å": {"HSE06": [3.281], "r²SCAN+rVV10": [3.304], "rev-vdW-DF2": [3.304]}, "bonds_in_HSE06_Å": {"Mo–Se": [2.51]}, "band_gap_eV": {"HSE06": 1.98, "screened hybrid": 2.44, "r²SCAN+rVV10": 1.57, "rev-vdW-DF2": 1.49, "r²SCAN+rVV10 with spin–orbit coupling": 1.46, "G₀W₀ from r²SCAN, on HSE06's structure": 2.18}, "valence_band_from_the_vacuum_eV": {"HSE06": -5.72, "screened hybrid": -5.99, "r²SCAN+rVV10": -5.58, "rev-vdW-DF2": -5.53, "r²SCAN+rVV10 with spin–orbit coupling": -5.48}, "static_screening_length_in_r²SCAN+rVV10_Å": 49.5, "carriers_trapped_by_the_perfect_sheet": {"about": "In the same cells and methods, the sheet with no defect was searched for a pair of holes or of electrons that traps itself, from joined atoms and broken bonds, and in HSE06 for a single carrier, from a few distortions. A positive depth means that they are lower trapped than in the band, and a negative one that the state is metastable. No barrier to trapping was calculated, and none of this was checked against a measurement.", "states": [{"carriers": "an electron", "structure_in_HSE06": "No bond is made or broken. The largest moment is 0.53 μB, on Mo.", "transition": "(0/-1)", "below_the_conduction_band_eV": {"HSE06": -0.29, "screened hybrid": -0.07}}]}, "formation_energy_eV_per_formula_unit": {"HSE06": -2.31, "r²SCAN+rVV10": -2.05, "rev-vdW-DF2": -1.85}}, "formation_energy_when_neutral_eV": {"from solid Te (P3_121) and solid Se (P3_121)": {"HSE06": 1.43, "r²SCAN+rVV10": 1.5, "rev-vdW-DF2": 1.42}, "on the two limits": "They are lower bounds, since a guest's own compounds with the host's elements may form first, which can raise them by several eV.", "Mo-rich, with Te from solid Te (P3_121)": {"HSE06": -0.87, "r²SCAN+rVV10": -0.54, "rev-vdW-DF2": -0.43}, "Se-rich, with Te from solid Te (P3_121)": {"HSE06": 1.43, "r²SCAN+rVV10": 1.5, "rev-vdW-DF2": 1.42}}, "energy_to_part_it_into_its_two_neutral_defects_eV": {"HSE06": -0.01, "r²SCAN+rVV10": -0.01, "rev-vdW-DF2": -0.01}, "charge_with_the_Fermi_level_at_mid_gap": {"HSE06": "0", "screened hybrid": "0", "r²SCAN+rVV10": "0", "rev-vdW-DF2": "0"}, "charges_stable_within_the_gap": {"HSE06": [0], "screened hybrid": [0]}, "charge_transition_levels": [{"transition": "(0/-1)", "from_the_vacuum_eV": {"HSE06": -3.48, "screened hybrid": -3.49}, "above_the_valence_band_eV": {"HSE06": 2.24, "screened hybrid": 2.5}, "below_the_conduction_band_eV": {"HSE06": -0.26, "screened hybrid": -0.06}, "notes_on_the_results": {"caution": ["In HSE06 and the screened hybrid the perfect sheet's own level for trapped electrons is deeper than this one or within 0.2 eV of it, so in this step the defect holds them little better, if at all."]}}], "agreement_of_the_methods": "HSE06, r²SCAN+rVV10 and rev-vdW-DF2 agree on the sign of the formation energy from the elements, and span 0.08 eV, or 5% of the largest. HSE06, screened hybrid, r²SCAN+rVV10 and rev-vdW-DF2 agree on its charge at mid-gap. From the vacuum, the 2 functionals' (0/-1) levels span 0.01 eV, or 1% of HSE06's gap.", "states": [{"charge": 0, "method": "HSE06", "net_spin_μB": 0, "structure": "One Te lies 0.26 Å outwards from a site of Se, with 3 Mo at 2.69 Å. One Te lies 0.26 Å outwards and 0.05 Å sideways from a site of Se, with 3 Mo at 2.69 Å. The two sites are 3.28 Å apart, in one plane of atoms. The Te and the other Te are 3.37 Å apart.", "Bader_charges_e": ["Te -0.21", "Te -0.21"], "one_electron_levels_in_the_gap_eV": {"HSE06": [], "r²SCAN+rVV10 with spin–orbit coupling": []}, "nearest_atoms": ["Te 0.84 -1.46 1.97", "Te -0.84 1.46 1.96", "Mo -0.85 -0.49 0.11", "Mo 2.49 -0.46 0.08", "Mo 0.85 2.39 0.08", "Mo 0.82 -3.36 0.07", "Mo -2.50 2.39 0.07", "Se 0.82 -1.42 -1.52", "Se -0.82 1.41 -1.52", "Se -2.49 4.31 1.69", "Se 2.49 -4.31 1.69", "Se 4.15 -1.44 1.70", "Se 0.83 4.31 1.69", "Se -4.15 1.42 1.69", "Se -0.84 -4.31 1.69", "Se 2.51 1.45 1.71", "Se -2.52 -1.46 1.72"]}, {"charge": -1, "method": "HSE06", "net_spin_μB": 1, "structure": "One Te lies 0.29 Å outwards and 0.08 Å sideways from a site of Se, with 3 Mo at 2.67 and 2.70 (×2) Å. One Te lies 0.22 Å outwards and 0.06 Å sideways from a site of Se, with 3 Mo at 2.70 and 2.73 (×2) Å. The two sites are 3.28 Å apart, in one plane of atoms. The Te and the other Te are 3.40 Å apart.", "largest_moments_μB": ["Mo 0.57", "Mo 0.50", "Mo -0.25", "Mo 0.09", "Mo -0.08", "Mo 0.07", "Mo -0.06"], "Bader_charges_e": ["Te -0.24", "Te -0.26"], "one_electron_levels_in_the_gap_eV": {"HSE06": ["1.43: up, filled, 70% on Mo, 24% on Se, 6% on Te", "0.22: down, filled, 71% on Mo, 26% on Se"]}, "charge_correction_eV": 0.7, "nearest_atoms": ["Te 0.87 -1.46 2.00", "Te -0.87 1.46 1.93", "Mo -0.79 -0.57 0.11", "Mo 2.50 -0.46 0.09", "Mo 0.85 2.41 0.09", "Mo 0.85 -3.34 0.07", "Mo -2.53 2.52 0.06", "Se -0.85 1.41 -1.48", "Se 0.85 -1.43 -1.55", "Se -4.14 1.44 1.68", "Se 2.50 -4.30 1.69", "Se 4.16 -1.42 1.69", "Se 2.50 1.46 1.72", "Se 0.83 4.33 1.69", "Se -0.83 -4.30 1.69", "Se -2.48 4.38 1.72", "Se -2.52 -1.45 1.71"]}], "run_times": ["r²SCAN+rVV10 single point in our DFT code (48 atoms): 16 s on 4 vCPUs (AMD EPYC).", "r²SCAN+rVV10 rough relaxations of the search, up to eight in turn, in our DFT code, 14 runs (48 atoms): 40 to 1,349 s each on 4 vCPUs (AMD EPYC 9755).", "relaxations with a learned potential, and not DFT (48 atoms): 4 s on one shared H100.", "r²SCAN+rVV10 single point in our DFT code, 3 runs (108 atoms): 37 to 98 s each on 16 vCPUs (AMD EPYC, AMD EPYC 9755).", "r²SCAN+rVV10 relaxation in our DFT code, 8 runs (108 atoms): 126 to 423 s each on 16 vCPUs (AMD EPYC 9755).", "HSE06 single point in our DFT code (108 atoms): 18 s on one H200.", "HSE06 relaxation in our DFT code, 3 runs (108 atoms): 12 to 26 s each on one H100.", "HSE06 search for a lower electronic state in our DFT code, 2 runs (108 atoms): 47 to 51 s each on one H100.", "r²SCAN+rVV10 search for a lower electronic state in our DFT code (108 atoms): 769 s on 16 vCPUs (AMD EPYC 9755).", "screened hybrid single point in our DFT code (108 atoms): 23 s on one H200.", "screened hybrid single point with a search for a lower electronic state in our DFT code, 2 runs (108 atoms): 59 to 128 s each on one H100.", "rev-vdW-DF2 single point in our DFT code (108 atoms): 30 s on 16 vCPUs (AMD EPYC).", "rev-vdW-DF2 relaxation with a search for a lower electronic state in our DFT code, 2 runs (108 atoms): 98 to 371 s each on 16 vCPUs (AMD EPYC 9755, Intel Xeon 6975P-C).", "r²SCAN+rVV10 spin–orbit single point in our DFT code (108 atoms): 14 s on one H200.", "r²SCAN+rVV10 spin–orbit single point with a search for a lower electronic state in our DFT code (108 atoms): 21 s on one H100."]}